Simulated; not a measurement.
{"material": "amorphous Sc₀.₆Ti₀.₄O₁.₇ on SiGe", "family": "amorphous insulators on silicon, germanium and other cubic channels", "design": {"channel": "SiGe", "host": "Sc", "guest": "Ti", "share": 0.4, "nitrogen": 0}, "what": "one periodic stack of amorphous Sc₀.₆Ti₀.₄O₁.₇ and SiGe(001), with two interfaces", "formula": "Sc28Ti19Ge44O96Si44", "method": "A stack is periodic, with two abrupt interfaces on SiGe(001), and has no native oxide, interlayer, hydrogen or fixed charge. The insulator has just enough extra anions to take the electrons of the faces' cut bonds. The channel is an unstrained, ordered cell of eight atoms, and not a random alloy. The insulator was melted and quenched between the faces by the learned potential PET-MAD, with every mass set to 25 u, under restraints that keep the channel whole, its back bonds free of anions, the anions apart and the film unpolarised. Then r²SCAN relaxed it for up to about eight steps at one k-point, with the channel's inner planes held, and lined up the two sides by the potentials at their atoms. The insulator's edges are medians over 6 cells of the glass alone, which PET-MAD quenched and r²SCAN relaxed. They are from PBE0 with 1/ε∞ of exact exchange, in one snapshot of PET-MAD's zero-point and 300 K vibrations. The channel's edges are HSE06's at r²SCAN's lattice, with the valence edge raised as spin–orbit coupling raises r²SCAN's. The code is our DFT code, but for the channel's lattice and spin–orbit shift and the glass's ε∞, which are VASP's.", "check_against_measurements": {"summary": "This method failed its check, against internal photoemission from one group on 12 channels and photoemission from seven groups on silicon. Between channels, a change in the insulator's conduction edge over the channel's valence edge was 0.68 eV off (root mean square), where 0.5 was allowed and predicting no change gives 0.70. A change of insulator was 0.69 eV off for electrons, against 0.64, and 0.87 for holes, against 0.92. Without silica, both were about twice as far off as predicting no change. Against internal photoemission, the conduction edges of insulators other than silica lay 0.5 eV too low on silicon, on average, and 0.5 eV too high on germanium. Barriers for holes were 0.7 eV too high on average, and Al₂O₃'s and HfO₂'s on silicon 0.9 to 2.3 eV too high. Nine of the alloy channels weren't compared, SiGe among them. The channel's gap, which the barrier for electrons subtracts, is unchecked, as are the density, the permittivity and the bonds.", "properties": {}}, "caveats": ["The potential feels no long-range field, and it sets where the ions near the interface end up, and so the interface's dipole. Melting eight pairs again in r²SCAN moved their mean barriers by up to 0.7 eV, and the standard errors leave that out.", "A stack has a gap if r²SCAN gives it over 0.3 eV at its one k-point. The others are averaged in, and the mean is unsound if they are the majority.", "By our own rule, a cell is partly crystallised if its cations' strongest Bragg peak is over half a perfect crystal's. Glassy ones have 0.15 to 0.4 of it, and some lie between.", "The hybrid's gaps of these glasses can miss those of real films by about 2 eV either way. Silica's is 9.9 eV against a measured 8.9 (Afanas'ev and Stesmans, 2000)."], "this_stack": {"electron_barrier_ev": 0.496, "hole_barrier_ev": 3.856, "r2scan_gap_at_one_k_point_ev": 0.125}, "mean_of_all_stacks": {"electron_barrier_ev": 1.162, "hole_barrier_ev": 3.19, "percent_with_a_gap": 60.0}, "partly_crystallised": false, "strongest_bragg_peak_of_the_cations": 0.348, "mean_atom_of_the_channel_faces": {"bonds_to_insulator_anions": 2.125, "bonds_to_insulator_cations": 0.0, "bonds_along_the_face": 0.0, "share_with_under_four_bonds": 0.0}, "largest_force_left_ev_angstrom": 0.094, "quench_ps": 13.8, "structure_from_learned_potential": {"lattice_angstrom": [[11.106, 0.0, 0.0], [0.0, 11.106, 0.0], [0.0, 0.0, 32.768]], "sites_fractional": [["Si", 0.0355, 0.0158, 0.4304], ["Ge", 0.2432, 0.2262, 0.4254], ["Si", 0.9882, 0.4677, 0.4262], ["Ge", 0.2669, 0.7632, 0.4263], ["Si", 0.4798, 0.9679, 0.4282], ["Ge", 0.7735, 0.2678, 0.4232], ["Si", 0.5306, 0.5124, 0.4271], ["Ge", 0.7353, 0.7238, 0.4234], ["Si", 0.124, 0.367, 0.3825], ["Ge", 0.3876, 0.1149, 0.3831], ["Si", 0.125, 0.8764, 0.3834], ["Ge", 0.3839, 0.6182, 0.385], ["Si", 0.626, 0.3752, 0.3816], ["Ge", 0.8891, 0.1164, 0.3853], ["Si", 0.619, 0.8696, 0.3835], ["Ge", 0.8882, 0.617, 0.3832], ["Si", 0.0026, 0.2453, 0.3396], ["Ge", 0.2485, 0.001, 0.3398], ["Si", 0.0043, 0.7502, 0.3407], ["Ge", 0.2479, 0.4997, 0.3414], ["Si", 0.5035, 0.2486, 0.3404], ["Ge", 0.7477, 0.9997, 0.3422], ["Si", 0.501, 0.7466, 0.3399], ["Ge", 0.7501, 0.5022, 0.3394], ["Si", 0.1223, 0.125, 0.2966], ["Ge", 0.3778, 0.375, 0.2966], ["Si", 0.1223, 0.625, 0.2966], ["Ge", 0.3778, 0.875, 0.2966], ["Si", 0.6223, 0.125, 0.2966], ["Ge", 0.8778, 0.375, 0.2966], ["Si", 0.6223, 0.625, 0.2966], ["Ge", 0.8778, 0.875, 0.2966], ["Si", 0.0027, 0.0, 0.2542], ["Ge", 0.2472, 0.25, 0.2542], ["Si", 0.0027, 0.5, 0.2542], ["Ge", 0.2472, 0.75, 0.2542], ["Si", 0.5027, 0.0, 0.2542], ["Ge", 0.7472, 0.25, 0.2542], ["Si", 0.5027, 0.5, 0.2542], ["Ge", 0.7472, 0.75, 0.2542], ["Si", 0.1223, 0.375, 0.2118], ["Ge", 0.3778, 0.125, 0.2118], ["Si", 0.1223, 0.875, 0.2118], ["Ge", 0.3778, 0.625, 0.2118], ["Si", 0.6223, 0.375, 0.2118], ["Ge", 0.8778, 0.125, 0.2118], ["Si", 0.6223, 0.875, 0.2118], ["Ge", 0.8778, 0.625, 0.2118], ["Si", 0.0027, 0.25, 0.1695], ["Ge", 0.2472, 0.0, 0.1695], ["Si", 0.0027, 0.75, 0.1695], ["Ge", 0.2472, 0.5, 0.1695], ["Si", 0.5027, 0.25, 0.1695], ["Ge", 0.7472, 0.0, 0.1695], ["Si", 0.5027, 0.75, 0.1695], ["Ge", 0.7472, 0.5, 0.1695], ["Si", 0.1223, 0.125, 0.1271], ["Ge", 0.3778, 0.375, 0.1271], ["Si", 0.1223, 0.625, 0.1271], ["Ge", 0.3778, 0.875, 0.1271], ["Si", 0.6223, 0.125, 0.1271], ["Ge", 0.8778, 0.375, 0.1271], ["Si", 0.6223, 0.625, 0.1271], ["Ge", 0.8778, 0.875, 0.1271], ["Si", 0.0062, 0.9977, 0.0854], ["Ge", 0.2558, 0.245, 0.0848], ["Si", 0.004, 0.4967, 0.0849], ["Ge", 0.2489, 0.7493, 0.0843], ["Si", 0.5034, 0.0025, 0.0841], ["Ge", 0.744, 0.2497, 0.0819], ["Si", 0.5012, 0.4974, 0.0843], ["Ge", 0.7494, 0.7485, 0.0849], ["Si", 0.1256, 0.3683, 0.0443], ["Ge", 0.4069, 0.148, 0.0406], ["Si", 0.1226, 0.8721, 0.0421], ["Ge", 0.3838, 0.6292, 0.042], ["Si", 0.5962, 0.3592, 0.0397], ["Ge", 0.8893, 0.1254, 0.0427], ["Si", 0.6232, 0.8745, 0.0428], ["Ge", 0.8869, 0.6284, 0.0433], ["Si", 0.0364, 0.2239, 0.0007], ["Ge", 0.256, 0.0183, 0.0093], ["Si", 0.0054, 0.7507, 0.9968], ["Ge", 0.2293, 0.5192, 0.0043], ["Si", 0.508, 0.2769, 0.9691], ["Ge", 0.7802, 0.9742, 0.0037], ["Si", 0.5216, 0.738, 0.9989], ["Ge", 0.7255, 0.5119, 0.0121], ["O", 0.6169, 0.1878, 0.9591], ["O", 0.6518, 0.4082, 0.6882], ["O", 0.9036, 0.0483, 0.6271], ["O", 0.483, 0.6002, 0.64], ["O", 0.9648, 0.5575, 0.6235], ["O", 0.5336, 0.0287, 0.4682], ["Sc", 0.7757, 0.7663, 0.6942], ["Sc", 0.1556, 0.5865, 0.5071], ["Sc", 0.3604, 0.4009, 0.9113], ["O", 0.5229, 0.4073, 0.946], ["O", 0.9183, 0.7734, 0.7778], ["O", 0.0135, 0.7805, 0.6214], ["O", 0.5129, 0.2735, 0.5384], ["Sc", 0.613, 0.7077, 0.6169], ["O", 0.6183, 0.475, 0.821], ["O", 0.8798, 0.8487, 0.9923], ["O", 0.7231, 0.224, 0.4711], ["Sc", 0.5953, 0.8984, 0.8413], ["O", 0.4686, 0.7985, 0.9578], ["Sc", 0.3372, 0.9648, 0.8127], ["O", 0.6574, 0.7487, 0.7447], ["O", 0.7938, 0.9701, 0.8708], ["Sc", 0.859, 0.8469, 0.9237], ["O", 0.4595, 0.8562, 0.707], ["O", 0.3771, 0.242, 0.9479], ["Sc", 0.218, 0.5731, 0.8054], ["O", 0.9498, 0.7095, 0.6959], ["O", 0.4473, 0.0804, 0.6934], ["Ti", 0.3926, 0.3667, 0.5061], ["O", 0.5026, 0.048, 0.8216], ["Ti", 0.8229, 0.0289, 0.7381], ["O", 0.9172, 0.5312, 0.8172], ["O", 0.4533, 0.811, 0.8695], ["O", 0.5886, 0.2392, 0.8625], ["O", 0.7699, 0.9976, 0.9498], ["O", 0.9749, 0.3777, 0.7505], ["Sc", 0.9796, 0.6072, 0.7457], ["O", 0.818, 0.234, 0.8861], ["Sc", 0.7813, 0.4833, 0.6352], ["O", 0.2051, 0.8379, 0.8256], ["O", 0.2314, 0.6341, 0.6441], ["O", 0.4193, 0.411, 0.6873], ["Sc", 0.8741, 0.6194, 0.8716], ["O", 0.6278, 0.6131, 0.4406], ["Sc", 0.5735, 0.9643, 0.6664], ["O", 0.8017, 0.3135, 0.8029], ["Ti", 0.8616, 0.8638, 0.8195], ["O", 0.7229, 0.9441, 0.7069], ["O", 0.6678, 0.0911, 0.5589], ["O", 0.7681, 0.4618, 0.9626], ["Sc", 0.0475, 0.0253, 0.667], ["O", 0.7115, 0.8491, 0.637], ["O", 0.3755, 0.8745, 0.4416], ["O", 0.761, 0.6211, 0.5904], ["O", 0.4599, 0.2296, 0.6199], ["O", 0.4706, 0.8322, 0.6296], ["Ti", 0.9143, 0.6998, 0.5832], ["O", 0.0313, 0.2322, 0.8334], ["O", 0.0569, 0.5127, 0.4661], ["Sc", 0.7066, 0.6157, 0.7858], ["Sc", 0.7731, 0.9778, 0.5957], ["O", 0.3971, 0.6085, 0.8177], ["Sc", 0.8821, 0.3801, 0.9246], ["O", 0.4646, 0.5709, 0.8995], ["O", 0.9884, 0.9515, 0.4711], ["O", 0.2084, 0.2742, 0.8926], ["Sc", 0.7803, 0.3671, 0.7298], ["O", 0.2868, 0.4708, 0.5263], ["O", 0.7297, 0.7531, 0.831], ["Ti", 0.494, 0.7472, 0.7469], ["Ti", 0.709, 0.3436, 0.8478], ["O", 0.5441, 0.9886, 0.902], ["Sc", 0.6831, 0.1076, 0.9101], ["Sc", 0.6393, 0.5567, 0.9262], ["Ti", 0.3591, 0.733, 0.6592], ["O", 0.8736, 0.3794, 0.6748], ["O", 0.8051, 0.5454, 0.7439], ["O", 0.0618, 0.0208, 0.9001], ["Sc", 0.1289, 0.6203, 0.9245], ["O", 0.1348, 0.4153, 0.813], ["O", 0.4794, 0.4495, 0.468], ["Ti", 0.5989, 0.2185, 0.5932], ["O", 0.6647, 0.0985, 0.6359], ["Sc", 0.219, 0.1147, 0.9235], ["Ti", 0.3674, 0.6639, 0.8711], ["Ti", 0.4701, 0.4618, 0.7926], ["Ti", 0.2764, 0.4891, 0.7072], ["Sc", 0.6066, 0.1473, 0.5039], ["O", 0.8508, 0.8445, 0.5598], ["O", 0.777, 0.9842, 0.7904], ["O", 0.0055, 0.674, 0.5377], ["O", 0.3856, 0.6412, 0.7093], ["Ti", 0.0624, 0.6541, 0.6536], ["O", 0.7915, 0.7686, 0.4708], ["O", 0.9801, 0.2793, 0.9602], ["O", 0.2154, 0.7167, 0.4745], ["O", 0.2512, 0.4925, 0.9504], ["O", 0.0019, 0.1885, 0.6755], ["O", 0.8791, 0.3804, 0.4395], ["Ti", 0.9667, 0.3764, 0.805], ["O", 0.4715, 0.836, 0.7919], ["O", 0.3097, 0.986, 0.958], ["Sc", 0.9227, 0.818, 0.5026], ["O", 0.238, 0.7747, 0.9049], ["O", 0.7254, 0.3182, 0.6108], ["Ti", 0.3132, 0.9737, 0.7038], ["O", 0.3063, 0.2675, 0.4736], ["O", 0.546, 0.5562, 0.7521], ["O", 0.9789, 0.9745, 0.7247], ["O", 0.7898, 0.1812, 0.7191], ["O", 0.1428, 0.1275, 0.9853], ["O", 0.0142, 0.7605, 0.946], ["O", 0.2402, 0.8465, 0.6772], ["O", 0.985, 0.5206, 0.9067], ["O", 0.3747, 0.3586, 0.8433], ["Ti", 0.5392, 0.5243, 0.6881], ["O", 0.7613, 0.6983, 0.9144], ["Ti", 0.1346, 0.8767, 0.874], ["Sc", 0.0451, 0.3491, 0.6939], ["O", 0.2509, 0.9599, 0.7562], ["O", 0.6189, 0.6292, 0.9867], ["Sc", 0.3642, 0.2276, 0.6701], ["O", 0.6909, 0.627, 0.6677], ["O", 0.2251, 0.573, 0.8701], ["O", 0.1185, 0.6334, 0.9913], ["O", 0.9705, 0.7831, 0.8698], ["O", 0.2939, 0.156, 0.8154], ["O", 0.2215, 0.3335, 0.6924], ["Sc", 0.8218, 0.1987, 0.6539], ["Sc", 0.9403, 0.0938, 0.8607], ["O", 0.2875, 0.9932, 0.8801], ["O", 0.0074, 0.9635, 0.8211], ["O", 0.1321, 0.6833, 0.7691], ["O", 0.3095, 0.4707, 0.7612], ["Sc", 0.091, 0.8646, 0.7721], ["O", 0.7532, 0.4667, 0.8841], ["O", 0.2242, 0.0846, 0.6747], ["Ti", 0.4106, 0.9071, 0.9166], ["Ti", 0.4612, 0.2114, 0.8227], ["Ti", 0.2018, 0.2792, 0.838], ["O", 0.1333, 0.1184, 0.4426], ["O", 0.5061, 0.2984, 0.7797], ["O", 0.104, 0.5323, 0.7021]]}, "structure_after_r2scan": {"lattice_angstrom": [[11.106, 0.0, 0.0], [0.0, 11.106, 0.0], [0.0, 0.0, 32.768]], "sites_fractional": [["Si", 0.0303, 0.0163, 0.427], ["Ge", 0.2369, 0.2269, 0.4231], ["Si", 0.9827, 0.4699, 0.4234], ["Ge", 0.262, 0.7667, 0.4245], ["Si", 0.4763, 0.9699, 0.4259], ["Ge", 0.7684, 0.2699, 0.4213], ["Si", 0.5263, 0.5137, 0.4237], ["Ge", 0.7307, 0.7253, 0.4213], ["Si", 0.1211, 0.368, 0.3817], ["Ge", 0.3841, 0.1182, 0.3824], ["Si", 0.1225, 0.8764, 0.382], ["Ge", 0.3783, 0.6205, 0.3842], ["Si", 0.6231, 0.3746, 0.3802], ["Ge", 0.8836, 0.1188, 0.3844], ["Si", 0.6167, 0.8704, 0.3827], ["Ge", 0.8847, 0.6205, 0.3822], ["Si", 0.0009, 0.245, 0.339], ["Ge", 0.2478, 0.0005, 0.3391], ["Si", 0.0029, 0.7502, 0.3396], ["Ge", 0.2464, 0.4985, 0.3405], ["Si", 0.5018, 0.2482, 0.3393], ["Ge", 0.7463, 0.9986, 0.3412], ["Si", 0.4993, 0.7465, 0.3394], ["Ge", 0.7491, 0.5015, 0.3387], ["Si", 0.1223, 0.125, 0.2966], ["Ge", 0.3778, 0.375, 0.2966], ["Si", 0.1223, 0.625, 0.2966], ["Ge", 0.3778, 0.875, 0.2966], ["Si", 0.6223, 0.125, 0.2966], ["Ge", 0.8778, 0.375, 0.2966], ["Si", 0.6223, 0.625, 0.2966], ["Ge", 0.8778, 0.875, 0.2966], ["Si", 0.0027, 0.0, 0.2542], ["Ge", 0.2472, 0.25, 0.2542], ["Si", 0.0027, 0.5, 0.2542], ["Ge", 0.2472, 0.75, 0.2542], ["Si", 0.5027, 0.0, 0.2542], ["Ge", 0.7472, 0.25, 0.2542], ["Si", 0.5027, 0.5, 0.2542], ["Ge", 0.7472, 0.75, 0.2542], ["Si", 0.1223, 0.375, 0.2118], ["Ge", 0.3778, 0.125, 0.2118], ["Si", 0.1223, 0.875, 0.2118], ["Ge", 0.3778, 0.625, 0.2118], ["Si", 0.6223, 0.375, 0.2118], ["Ge", 0.8778, 0.125, 0.2118], ["Si", 0.6223, 0.875, 0.2118], ["Ge", 0.8778, 0.625, 0.2118], ["Si", 0.0027, 0.25, 0.1695], ["Ge", 0.2472, 0.0, 0.1695], ["Si", 0.0027, 0.75, 0.1695], ["Ge", 0.2472, 0.5, 0.1695], ["Si", 0.5027, 0.25, 0.1695], ["Ge", 0.7472, 0.0, 0.1695], ["Si", 0.5027, 0.75, 0.1695], ["Ge", 0.7472, 0.5, 0.1695], ["Si", 0.1223, 0.125, 0.1271], ["Ge", 0.3778, 0.375, 0.1271], ["Si", 0.1223, 0.625, 0.1271], ["Ge", 0.3778, 0.875, 0.1271], ["Si", 0.6223, 0.125, 0.1271], ["Ge", 0.8778, 0.375, 0.1271], ["Si", 0.6223, 0.625, 0.1271], ["Ge", 0.8778, 0.875, 0.1271], ["Si", 0.0018, 0.0012, 0.0844], ["Ge", 0.2521, 0.2484, 0.0849], ["Si", 0.0007, 0.5025, 0.0842], ["Ge", 0.2443, 0.7539, 0.0838], ["Si", 0.4996, 0.005, 0.0849], ["Ge", 0.7414, 0.2515, 0.0811], ["Si", 0.4962, 0.5024, 0.0837], ["Ge", 0.749, 0.7507, 0.0846], ["Si", 0.1245, 0.3763, 0.0432], ["Ge", 0.4074, 0.1537, 0.0412], ["Si", 0.1173, 0.8758, 0.0399], ["Ge", 0.3801, 0.6366, 0.0403], ["Si", 0.5986, 0.3714, 0.0382], ["Ge", 0.8858, 0.1294, 0.04], ["Si", 0.6236, 0.8809, 0.0431], ["Ge", 0.8908, 0.6393, 0.0406], ["Si", 0.033, 0.235, 0.9996], ["Ge", 0.2549, 0.0247, 0.0127], ["Si", 0.0052, 0.7609, 0.9911], ["Ge", 0.226, 0.5284, 0.0019], ["Si", 0.5228, 0.3079, 0.9716], ["Ge", 0.7785, 0.9752, 0.0015], ["Si", 0.5233, 0.7466, 0.9994], ["Ge", 0.7301, 0.5231, 0.0104], ["O", 0.6226, 0.2121, 0.9586], ["O", 0.6299, 0.4207, 0.6883], ["O", 0.8799, 0.0591, 0.6274], ["O", 0.4578, 0.6213, 0.6413], ["O", 0.942, 0.5643, 0.6253], ["O", 0.53, 0.0317, 0.4661], ["Sc", 0.749, 0.7823, 0.6945], ["Sc", 0.1424, 0.5937, 0.505], ["Sc", 0.3689, 0.4213, 0.9095], ["O", 0.5272, 0.4302, 0.9427], ["O", 0.8744, 0.7915, 0.7726], ["O", 0.9963, 0.7857, 0.6204], ["O", 0.5019, 0.2832, 0.5365], ["Sc", 0.5937, 0.7179, 0.6164], ["O", 0.5958, 0.4899, 0.8174], ["O", 0.8801, 0.8549, 0.9849], ["O", 0.7148, 0.2264, 0.4691], ["Sc", 0.5755, 0.9312, 0.8363], ["O", 0.4761, 0.8042, 0.9561], ["Sc", 0.3065, 0.9909, 0.8081], ["O", 0.6208, 0.7637, 0.7413], ["O", 0.7609, 0.9847, 0.867], ["Sc", 0.8557, 0.8649, 0.9182], ["O", 0.4277, 0.8705, 0.7032], ["O", 0.3873, 0.2679, 0.9521], ["Sc", 0.1936, 0.5937, 0.8024], ["O", 0.9216, 0.7218, 0.6951], ["O", 0.4195, 0.098, 0.6898], ["Ti", 0.3828, 0.374, 0.5033], ["O", 0.4701, 0.073, 0.8188], ["Ti", 0.7893, 0.0379, 0.7422], ["O", 0.9133, 0.5473, 0.8136], ["O", 0.4359, 0.8353, 0.8652], ["O", 0.5591, 0.2655, 0.8607], ["O", 0.7552, 0.0013, 0.9479], ["O", 0.9515, 0.3699, 0.7513], ["Sc", 0.9496, 0.6306, 0.7495], ["O", 0.7988, 0.2388, 0.8863], ["Sc", 0.7591, 0.4939, 0.6365], ["O", 0.1611, 0.8944, 0.8286], ["O", 0.2075, 0.6359, 0.6529], ["O", 0.3945, 0.4271, 0.6872], ["Sc", 0.8677, 0.6242, 0.8707], ["O", 0.6252, 0.6122, 0.4375], ["Sc", 0.5508, 0.9805, 0.6658], ["O", 0.7832, 0.3286, 0.8035], ["Ti", 0.8228, 0.8705, 0.8192], ["O", 0.6976, 0.9601, 0.7055], ["O", 0.653, 0.1029, 0.5578], ["O", 0.767, 0.4773, 0.9594], ["Sc", 0.0198, 0.0384, 0.6674], ["O", 0.6898, 0.8604, 0.6364], ["O", 0.3717, 0.8767, 0.4394], ["O", 0.7415, 0.6316, 0.5905], ["O", 0.4397, 0.247, 0.6178], ["O", 0.4532, 0.8491, 0.628], ["Ti", 0.8956, 0.7084, 0.5821], ["O", 0.016, 0.2517, 0.8389], ["O", 0.0493, 0.5175, 0.4636], ["Sc", 0.6713, 0.6325, 0.784], ["Sc", 0.7526, 0.988, 0.5951], ["O", 0.3761, 0.6361, 0.8111], ["Sc", 0.8719, 0.3826, 0.9225], ["O", 0.4591, 0.5877, 0.8934], ["O", 0.9795, 0.9529, 0.4677], ["O", 0.2198, 0.2942, 0.8944], ["Sc", 0.7574, 0.3767, 0.7324], ["O", 0.2771, 0.4797, 0.5226], ["O", 0.6829, 0.7718, 0.8262], ["Ti", 0.459, 0.7639, 0.7465], ["Ti", 0.6795, 0.3708, 0.8447], ["O", 0.5227, 0.0092, 0.9009], ["Sc", 0.6691, 0.1176, 0.911], ["Sc", 0.6371, 0.5788, 0.9251], ["Ti", 0.3446, 0.7607, 0.6602], ["O", 0.8489, 0.3887, 0.6765], ["O", 0.78, 0.5556, 0.7452], ["O", 0.0103, 0.002, 0.8964], ["Sc", 0.1258, 0.6252, 0.9217], ["O", 0.1195, 0.4281, 0.8111], ["O", 0.4726, 0.4519, 0.4649], ["Ti", 0.5801, 0.2307, 0.5913], ["O", 0.6411, 0.1096, 0.6344], ["Sc", 0.2559, 0.1571, 0.9336], ["Ti", 0.361, 0.6852, 0.8663], ["Ti", 0.4273, 0.4729, 0.7863], ["Ti", 0.2428, 0.5201, 0.6966], ["Sc", 0.5952, 0.155, 0.5017], ["O", 0.8352, 0.8534, 0.5594], ["O", 0.7095, 0.989, 0.7886], ["O", 0.9884, 0.6812, 0.5369], ["O", 0.3579, 0.6632, 0.7091], ["Ti", 0.032, 0.6641, 0.6559], ["O", 0.7839, 0.7712, 0.4693], ["O", 0.9781, 0.2891, 0.9582], ["O", 0.204, 0.7221, 0.4724], ["O", 0.2543, 0.506, 0.9472], ["O", 0.973, 0.2001, 0.6767], ["O", 0.8738, 0.3826, 0.4368], ["Ti", 0.9509, 0.3868, 0.8053], ["O", 0.4329, 0.8666, 0.7871], ["O", 0.3157, 0.9969, 0.9606], ["Sc", 0.9108, 0.8263, 0.5014], ["O", 0.2499, 0.7919, 0.9068], ["O", 0.703, 0.33, 0.6108], ["Ti", 0.2845, 0.9982, 0.7008], ["O", 0.3014, 0.2701, 0.4715], ["O", 0.52, 0.5685, 0.749], ["O", 0.9465, 0.9846, 0.7225], ["O", 0.7599, 0.1898, 0.7212], ["O", 0.1457, 0.1422, 0.9848], ["O", 0.017, 0.7703, 0.9386], ["O", 0.2185, 0.8738, 0.6698], ["O", 0.9811, 0.5244, 0.9036], ["O", 0.3544, 0.388, 0.8375], ["Ti", 0.5176, 0.5368, 0.689], ["O", 0.7575, 0.71, 0.912], ["Ti", 0.1463, 0.9128, 0.883], ["Sc", 0.0203, 0.3607, 0.694], ["O", 0.2165, 0.9814, 0.7529], ["O", 0.6211, 0.6403, 0.9862], ["Sc", 0.3393, 0.2527, 0.6663], ["O", 0.6691, 0.6385, 0.6672], ["O", 0.2087, 0.607, 0.8649], ["O", 0.1122, 0.6396, 0.9863], ["O", 0.9211, 0.7951, 0.8588], ["O", 0.267, 0.1799, 0.8143], ["O", 0.1908, 0.3711, 0.6747], ["Sc", 0.7953, 0.2075, 0.6563], ["Sc", 0.9097, 0.1057, 0.8582], ["O", 0.2668, 0.0248, 0.886], ["O", 0.9391, 0.0019, 0.8073], ["O", 0.1011, 0.7155, 0.7719], ["O", 0.2845, 0.4906, 0.757], ["Sc", 0.0497, 0.8962, 0.7716], ["O", 0.7439, 0.4803, 0.8812], ["O", 0.1959, 0.1117, 0.6745], ["Ti", 0.4042, 0.9107, 0.9192], ["Ti", 0.4381, 0.2347, 0.8207], ["Ti", 0.1826, 0.2988, 0.8404], ["O", 0.1294, 0.1172, 0.4399], ["O", 0.48, 0.3133, 0.7753], ["O", 0.072, 0.5449, 0.7077]]}, "definitions": "The barrier for holes is the channel's valence edge less the insulator's, and that for electrons is the insulator's conduction edge less the channel's. By our own rule, the glass's valence edge passes over one filled level for every 20 anions, which in oxides usually puts it 0.2 to 0.7 eV under the highest, and with nitrogen can put it further. Its conduction edge passes over up to as many empty levels that are spread over fewer than ten atoms.", "run_times": ["r²SCAN and HSE06 on the channel's crystal in our DFT code (8 atoms): 40 s on 16 vCPUs (AMD EPYC).", "melt, quench and vibrations of the glass with PET-MAD, 6 runs (108 atoms): 1,281 to 2,616 s each on 4 vCPUs (AMD EPYC, Intel Xeon).", "r²SCAN relaxation of the glass in our DFT code, 6 runs (108 atoms): 129 to 663 s each on 16 vCPUs (AMD EPYC, Intel Xeon).", "levels of the glass in our DFT code, once with HSE06 and twice with dielectric-dependent PBE0, 6 runs (108 atoms): 391 to 522 s each on 16 vCPUs (AMD EPYC, Intel Xeon).", "melt and quench of the insulator on the channel with PET-MAD, 10 runs (231 atoms): 591 to 1,131 s each on 16 vCPUs (AMD EPYC, Intel Xeon).", "r²SCAN relaxation of the stack in our DFT code, 10 runs (231 atoms): 208 to 783 s each on 16 vCPUs (AMD EPYC, Intel Xeon)."]}